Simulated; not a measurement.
{"layers_of": "CH3", "formula": "CH3", "series": "Only the coverage changes.", "face": "β-Mo₂N(001)", "about": "Part of a network of reactions for the thermal atomic layer deposition of Mo2N on itself. The slab was cut from the crystal at rev-vdW-DF2's lattice (a = 4.244, c = 7.987 Å), and is 10.3 Å thick, with its lowest 67% of atoms held and Mo and N outermost. In rev-vdW-DF2 it had the lowest surface energy of 12 endings with the film's own formula, of 8 low-index faces that aren't polar, each in its smallest cell. In rev-vdW-DF2's tests of this slab with Cl, CO and an adatom, a finer k-mesh than the energies' moved an energy of adsorption by up to 0.03 eV (1.3%), a wider cell (where the site was the same) by 0.01 eV (0.4%), and more held layers by 0.01 eV (0.6%), where the percentages are of those energies' mean size. In rev-vdW-DF2 3.5% of the bulk crystal's phonon modes are imaginary, down to 125i cm⁻¹, so it may distort, though this slab didn't. By that functional's static energies this ending would take up more N wherever the film is stable, so a lone fragment here binds to a face that would probably be partly covered. Vibrations are taken on a rigid slab, so by the reduced mass the stretch of a bond to one of its N, other than H's, can be a quarter or more too low. The film is taken to be this form of the crystal, though it may grow in another, or be amorphous.", "method": "Plane-wave PAW DFT in our DFT code. rev-vdW-DF2 made the structures and vibrations, from starts that learned potentials proposed, and r²SCAN+rVV10, optB88-vdW and RPBE are single points on those structures. optB88-vdW is close kin to rev-vdW-DF2, so their agreement shows little. RPBE has no dispersion, so it binds large fragments too weakly, to the slab and to each other. A star marks what is adsorbed. Energies are electronic, with no zero-point energy unless they say so. PET-MAD ran with D3 dispersion. The slab is Mo72N36, with its lowest 72 atoms held, in a cell of 1.08 nm² by 27.5 Å, with a dipole correction. Its k-mesh is 2×2 shifted for structures and 3×3 shifted for energies, which are extrapolated from a Gaussian smearing of 0.2 eV. Each energy had a search for lower electronic states. rev-vdW-DF2's also tested for a magnet, and the other methods have spin only where it found one. Each layer is the lowest that was found with every copy whole and touching the slab, and with no atom of the slab over about 1.8 Å from its site. It has to repeat with the cell, so an order that doesn't fit is missed. Copies may not come within bonding distance, of about 1.25 single bonds, except by metal, Si or B atoms, or as bare P. Nothing here tests a layer against breaking up, or against a compound of the film.", "known_errors": ["Against 9 binding energies of H, O and small molecules on Ru, Rh and Ir, derived from measurements, the mean absolute error was 0.33 eV (29% of the mean size) in rev-vdW-DF2, 0.49 (43%) in r²SCAN+rVV10, 0.33 (29%) in optB88-vdW and 0.29 (25%) in RPBE. In rev-vdW-DF2, all of them were too strong. RPBE's error is mostly that of NH₃ and two alkanes, which it binds too weakly or not at all. In rev-vdW-DF2, 7 differences between them of over 0.2 eV (0.61 on average) were 25% off, and 100% had the right sign. So rev-vdW-DF2 missed our pass mark (0.2 eV and 25%, with differences under 50% off and 85% right in sign). Trends between faces are barely tested. No measured case had a halogen, a precursor or a large ligand, or was on Mo or a compound.", "Against the 7 densest layers seen in vacuum on Ru and Rh, the mean absolute error was 0.10 of a layer (17% of the mean size) in rev-vdW-DF2, 0.14 (23%) in r²SCAN+rVV10, 0.10 (17%) in optB88-vdW and 0.08 (14%) in RPBE. Ours end where one more molecule binds by under 30 kT, partly at assumed temperatures, and Cl's and Br's were 56% and 31% too dense in rev-vdW-DF2, though slow sticking may limit the measured ones. Against 2 measured falls of binding with coverage on Ru, the mean absolute error was 0.18 eV (41% of the mean size) in rev-vdW-DF2, 0.15 (34%) in r²SCAN+rVV10, 0.18 (40%) in optB88-vdW and 0.07 (16%) in RPBE. So rev-vdW-DF2 met our pass mark (20% in the layers, and 0.2 eV and 50% in the falls). No measured case was of a large ligand, or on Mo or a compound.", "For 42 random fragments and faces, a search twice as long from another seed differed by 0.010 eV a copy on average over 216 counts (4% of their mean change with coverage), and 0.24 at worst, where no atom of the slab had moved by over 0.8 Å. Where one had, it was 0.037 eV a copy on average over 69 counts (11% of their mean change with coverage), and 0.23 at worst.", "In 54 random cases with no spin in the narrower cells, VASP's r²SCAN+rVV10 gave the changes in a copy's mean energy with coverage within 0.011 eV of this program's on average (2.4% of their mean size), and 0.05 eV at worst."], "search": "At each count the learned potential PET-MAD began 48 to 96 relaxations, of ordered and random arrangements and of changes to the lowest. Another learned potential also ranked the lowest, with short anneals. DFT relaxed up to 4 of each count, and a lower one may exist.", "reaction": "CH3(g) → CH3*", "how_to_read": "A further copy's energy is the mean for those added since the row before. Structures have z from the clean slab's highest atom, and leave out H. Distances between copies leave out H. Only the last listed copy vibrates, with everything else still, and it needn't be a typical one.", "clean_face_in_rev-vdW-DF2": {"sides_Å": [[12.0, 0.0], [-3.0, 9.0]], "repeats_of_its_smallest_cell": 6, "work_function_eV": 4.15, "highest_atoms_Å": "Mo 4.51 4.50 -2.17; Mo 7.51 1.50 -2.17; Mo -1.49 4.50 -2.17; Mo 1.51 1.50 -2.17; Mo 1.51 7.50 -2.16; Mo 7.51 7.50 -2.17; N 6.01 6.00 -2.27; N 9.01 3.00 -2.27; N 0.01 6.00 -2.27; N 3.01 3.00 -2.27; N 6.01 0.00 -2.26; N 0.01 0.00 -2.27; Mo 7.51 4.50 -2.06; Mo 10.51 1.50 -2.06; Mo 1.51 4.50 -2.06; Mo 4.51 1.50 -2.06; Mo 4.51 7.50 -2.06; Mo -1.49 7.50 -2.06; Mo 6.01 3.00 -0.35; Mo 9.01 0.00 -0.34; Mo 0.01 3.00 -0.35; Mo 3.01 0.00 -0.35; Mo 3.01 6.00 -0.34; Mo 9.01 6.00 -0.34; N 4.51 4.50 0.00; N 7.51 1.50 0.00; N -1.49 4.50 0.00; N 1.51 1.50 0.00; N 1.51 7.50 0.00; N 7.51 7.50 0.00; Mo 6.01 6.00 -0.27; Mo 9.01 3.00 -0.27; Mo 0.01 6.00 -0.27; Mo 3.01 3.00 -0.27; Mo 6.01 0.00 -0.27; Mo 0.01 0.00 -0.27"}, "layers": [{"copies": 1, "per_nm²": 0.9, "each_further_copy_eV": {"rev-vdW-DF2": -2.27, "r²SCAN+rVV10": -2.2, "optB88-vdW": -2.23, "RPBE": -1.65, "range": "0.62 eV, 30% of their mean size (0.07 eV without RPBE)", "signs": "agree"}, "in_rev-vdW-DF2": {"copies_by_their_bonds": {"C to 2 Mo; H to 1 Mo": 1}, "bonds_to_the_slab_Å": {"C–Mo": "2.26 to 2.54", "H–Mo": "2.13"}, "mean_bader_charge_e": -0.45, "work_function_eV": 4.05, "largest_move_of_a_slab_atom_Å": 0.15, "the_last_copy's_wavenumbers_cm-1": "145 176 304 386 477 650 1214 1298 1393 2552 2900 2991", "structure_Å": "C 3.56 1.66 1.63"}}, {"copies": 3, "per_nm²": 2.8, "each_further_copy_eV": {"rev-vdW-DF2": -2.35, "r²SCAN+rVV10": -2.29, "optB88-vdW": -2.31, "RPBE": -1.7, "range": "0.65 eV, 30% of their mean size (0.06 eV without RPBE)", "signs": "agree"}, "mean_of_all_copies_eV": {"rev-vdW-DF2": -2.32, "r²SCAN+rVV10": -2.26, "optB88-vdW": -2.28, "RPBE": -1.68}, "in_rev-vdW-DF2": {"copies_by_their_bonds": {"C to 2 Mo; H to 1 Mo": 3}, "bonds_to_the_slab_Å": {"C–Mo": "2.26 to 2.53", "H–Mo": "2.13 to 2.14"}, "to_the_nearest_other_copy_Å": "4.24", "mean_bader_charge_e": -0.45, "work_function_eV": 3.96, "largest_move_of_a_slab_atom_Å": 0.17, "the_last_copy's_wavenumbers_cm-1": "151 184 304 399 532 673 1234 1299 1408 2529 2915 2991", "structure_Å": "C 7.79 5.51 1.63; C 4.79 2.51 1.63; C -1.21 8.51 1.63"}}, {"copies": 5, "per_nm²": 4.6, "each_further_copy_eV": {"rev-vdW-DF2": -2.26, "r²SCAN+rVV10": -2.2, "optB88-vdW": -2.23, "RPBE": -1.6, "range": "0.66 eV, 32% of their mean size (0.06 eV without RPBE)", "signs": "agree"}, "mean_of_all_copies_eV": {"rev-vdW-DF2": -2.3, "r²SCAN+rVV10": -2.23, "optB88-vdW": -2.26, "RPBE": -1.65}, "in_rev-vdW-DF2": {"copies_by_their_bonds": {"C to 2 Mo; H to 1 Mo": 5}, "bonds_to_the_slab_Å": {"C–Mo": "2.25 to 2.54", "H–Mo": "2.13 to 2.16"}, "to_the_nearest_other_copy_Å": "3.91 to 4.31", "mean_bader_charge_e": -0.45, "work_function_eV": 3.77, "largest_move_of_a_slab_atom_Å": 0.22, "the_last_copy's_wavenumbers_cm-1": "139 198 280 391 541 655 1226 1306 1409 2581 2922 3010", "structure_Å": "C 4.39 8.45 1.64; C -1.17 8.60 1.65; C 4.73 2.43 1.60; C 7.78 5.47 1.64; C 1.75 5.57 1.64"}}, {"copies": 6, "per_nm²": 5.6, "each_further_copy_eV": {"rev-vdW-DF2": -2.32, "r²SCAN+rVV10": -2.28, "optB88-vdW": -2.31, "RPBE": -1.66, "range": "0.66 eV, 31% of their mean size (0.04 eV without RPBE)", "signs": "agree"}, "mean_of_all_copies_eV": {"rev-vdW-DF2": -2.3, "r²SCAN+rVV10": -2.24, "optB88-vdW": -2.27, "RPBE": -1.65}, "in_rev-vdW-DF2": {"copies_by_their_bonds": {"C to 2 Mo; H to 1 Mo": 4, "C to 2 Mo": 1, "C to 1 Mo": 1}, "bonds_to_the_slab_Å": {"C–Mo": "2.21 to 2.52", "H–Mo": "2.13 to 2.17"}, "to_the_nearest_other_copy_Å": "3.34 to 3.91", "mean_bader_charge_e": -0.44, "work_function_eV": 3.88, "largest_move_of_a_slab_atom_Å": 0.22, "the_last_copy_is_bonded": "C to 1 Mo", "the_last_copy's_wavenumbers_cm-1": "163 191 222 423 591 648 1124 1382 1400 2908 2976 2999", "structure_Å": "C 4.78 2.54 1.62; C 1.76 5.56 1.63; C 7.38 5.47 1.65; C 4.43 8.38 1.58; C 11.55 1.76 1.64; C -0.10 8.80 1.88"}}, {"copies": 8, "per_nm²": 7.4, "each_further_copy_eV": {"rev-vdW-DF2": -2.23, "r²SCAN+rVV10": -2.16, "optB88-vdW": -2.25, "RPBE": -1.53, "range": "0.72 eV, 35% of their mean size (0.09 eV without RPBE)", "signs": "agree"}, "mean_of_all_copies_eV": {"rev-vdW-DF2": -2.28, "r²SCAN+rVV10": -2.22, "optB88-vdW": -2.26, "RPBE": -1.62}, "in_rev-vdW-DF2": {"copies_by_their_bonds": {"C to 1 Mo": 4, "C to 2 Mo": 2, "C to 2 Mo; H to 1 Mo": 2}, "bonds_to_the_slab_Å": {"C–Mo": "2.18 to 2.58", "H–Mo": "2.17"}, "to_the_nearest_other_copy_Å": "3.21 to 3.81", "mean_bader_charge_e": -0.4, "work_function_eV": 4.4, "largest_move_of_a_slab_atom_Å": 0.19, "the_last_copy_is_bonded": "C to 1 Mo", "the_last_copy's_wavenumbers_cm-1": "217 224 313 441 549 652 1131 1386 1397 2916 2980 3011", "structure_Å": "C 11.82 0.07 2.02; C 4.73 8.52 1.58; C 0.31 3.36 1.91; C -0.46 7.35 1.61; C 2.93 5.83 1.88; C 4.73 2.49 1.61; C 7.28 5.59 1.64; C 9.01 2.91 2.01"}}, {"copies": 9, "per_nm²": 8.3, "each_further_copy_eV": {"rev-vdW-DF2": -1.72, "r²SCAN+rVV10": -1.65, "optB88-vdW": -1.72, "RPBE": -0.92, "range": "0.80 eV, 53% of their mean size (0.07 eV without RPBE)", "signs": "agree"}, "mean_of_all_copies_eV": {"rev-vdW-DF2": -2.22, "r²SCAN+rVV10": -2.16, "optB88-vdW": -2.2, "RPBE": -1.54}, "in_rev-vdW-DF2": {"copies_by_their_bonds": {"C to 1 Mo": 6, "C to 2 Mo": 2, "C to 2 Mo; H to 1 Mo": 1}, "bonds_to_the_slab_Å": {"C–Mo": "2.18 to 2.62", "H–Mo": "2.16"}, "to_the_nearest_other_copy_Å": "3.11 to 3.45", "mean_bader_charge_e": -0.38, "work_function_eV": 4.7, "largest_move_of_a_slab_atom_Å": 0.2, "the_last_copy_is_bonded": "C to 2 Mo; H to 1 Mo", "the_last_copy's_wavenumbers_cm-1": "181 243 301 404 500 657 1202 1294 1374 2669 2843 3126", "structure_Å": "C 6.33 3.33 1.87; C 4.10 6.28 1.65; C 8.72 -0.09 1.93; C -1.40 2.51 1.51; C -2.64 8.85 2.00; C 8.79 5.74 1.88; C 0.22 5.99 1.99; C 2.60 3.15 1.98; C 4.57 0.52 1.55"}}, {"copies": 10, "per_nm²": 9.3, "each_further_copy_eV": {"rev-vdW-DF2": -1.3, "r²SCAN+rVV10": -1.31, "optB88-vdW": -1.29, "RPBE": -0.37, "range": "0.94 eV, 88% of their mean size (0.02 eV without RPBE)", "signs": "agree"}, "mean_of_all_copies_eV": {"rev-vdW-DF2": -2.13, "r²SCAN+rVV10": -2.07, "optB88-vdW": -2.11, "RPBE": -1.43}, "in_rev-vdW-DF2": {"copies_by_their_bonds": {"C to 1 Mo": 8, "C to 2 Mo; H to 1 Mo": 2}, "bonds_to_the_slab_Å": {"C–Mo": "2.19 to 2.44", "H–Mo": "2.07"}, "to_the_nearest_other_copy_Å": "3.19 to 3.40", "mean_bader_charge_e": -0.37, "work_function_eV": 4.84, "largest_move_of_a_slab_atom_Å": 0.21, "the_last_copy_is_bonded": "C to 1 Mo", "the_last_copy's_wavenumbers_cm-1": "260 285 341 428 585 653 1120 1413 1417 2983 3067 3088", "structure_Å": "C 3.23 6.90 1.73; C -2.77 6.89 1.74; C -0.31 1.46 1.59; C 5.69 1.46 1.60; C 0.19 5.51 1.98; C 6.19 5.51 1.98; C 8.89 3.33 2.00; C 2.88 3.33 2.00; C 5.91 8.91 1.86; C -0.09 8.91 1.86"}}, {"copies": 12, "per_nm²": 11.1, "each_further_copy_eV": {"rev-vdW-DF2": -0.08, "r²SCAN+rVV10": 0.01, "optB88-vdW": -0.01, "RPBE": 0.99, "range": "1.07 eV, 393% of their mean size (0.09 eV without RPBE)", "signs": "differ, but only by RPBE's"}, "mean_of_all_copies_eV": {"rev-vdW-DF2": -1.79, "r²SCAN+rVV10": -1.72, "optB88-vdW": -1.76, "RPBE": -1.02}, "in_rev-vdW-DF2": {"copies_by_their_bonds": {"C to 1 Mo": 8, "C to 2 Mo; H to 1 Mo": 4}, "bonds_to_the_slab_Å": {"C–Mo": "2.16 to 2.64", "H–Mo": "2.10 to 2.11"}, "to_the_nearest_other_copy_Å": "2.57 to 2.95", "mean_bader_charge_e": -0.34, "work_function_eV": 4.91, "largest_move_of_a_slab_atom_Å": 0.24, "the_last_copy_is_bonded": "C to 2 Mo; H to 1 Mo", "the_last_copy's_wavenumbers_cm-1": "280 366 409 463 612 694 1197 1344 1436 2793 3042 3105", "structure_Å": "C -0.19 2.81 1.84; C -2.89 8.74 1.99; C 8.91 3.27 1.98; C 3.11 8.74 1.99; C 2.90 3.27 1.98; C 4.75 6.26 1.62; C 9.20 0.19 1.84; C 5.82 2.81 1.84; C -1.26 6.27 1.62; C 1.26 5.74 1.63; C 3.20 0.19 1.84; C 7.26 5.74 1.63"}}, {"copies": 13, "per_nm²": 12.0, "mean_of_all_copies_eV": {"rev-vdW-DF2": -1.31, "r²SCAN+rVV10": -1.23, "optB88-vdW": -1.28, "RPBE": -0.57}, "in_rev-vdW-DF2": {"copies_by_their_bonds": {"C to 2 Mo; H to 1 Mo": 4, "C to 1 Mo": 3, "C to 1 N": 3, "C to 2 Mo": 2, "C to 1 Mo and 1 N; H to 1 Mo (×2)": 1}, "bonds_to_the_slab_Å": {"C–Mo": "2.12 to 2.58", "C–N": "1.43 to 1.49", "H–Mo": "1.90 to 2.11"}, "to_the_nearest_other_copy_Å": "2.49 to 3.01", "mean_bader_charge_e": -0.19, "work_function_eV": 3.76, "largest_move_of_a_slab_atom_Å": 1.69, "the_last_copy_is_bonded": "C to 1 Mo", "the_last_copy's_wavenumbers_cm-1": "302 370 391 407 646 769 1188 1436 1446 2962 3067 3217", "structure_Å": "C 4.12 2.32 1.38; C 3.47 6.06 2.62; C 0.03 7.81 1.55; C 5.53 8.49 1.36; C 7.51 2.20 2.58; C 2.01 4.35 1.53; C 1.49 1.47 2.31; C -1.04 5.17 0.59; C 5.83 4.69 2.69; C 10.19 2.50 1.61; C 8.59 8.54 1.94; C 8.34 5.60 1.51; C 5.80 0.03 2.41"}}, {"copies": 14, "per_nm²": 13.0, "mean_of_all_copies_eV": {"rev-vdW-DF2": -1.26, "r²SCAN+rVV10": -1.17, "optB88-vdW": -1.23, "RPBE": -0.51}, "in_rev-vdW-DF2": {"copies_by_their_bonds": {"C to 1 Mo": 5, "C to 2 Mo; H to 1 Mo": 4, "C to 1 N": 3, "C to 3 Mo; H to 1 Mo": 1, "C to 3 Mo; H to 2 Mo (×2)": 1}, "bonds_to_the_slab_Å": {"C–Mo": "2.14 to 2.68", "C–N": "1.46 to 1.47", "H–Mo": "1.89 to 2.13"}, "to_the_nearest_other_copy_Å": "2.66 to 2.88", "mean_bader_charge_e": -0.24, "work_function_eV": 3.99, "largest_move_of_a_slab_atom_Å": 1.62, "the_last_copy_is_bonded": "C to 1 N", "the_last_copy's_wavenumbers_cm-1": "344 393 499 686 1036 1048 1392 1440 1472 2960 3054 3108", "structure_Å": "C 10.67 2.37 1.47; C -0.35 5.58 2.13; C 1.67 0.01 3.01; C 2.62 4.70 1.43; C 3.79 1.48 1.53; C 7.22 7.83 2.49; C 8.66 4.77 1.42; C -2.40 7.37 1.07; C 8.28 0.69 2.07; C 1.25 7.77 2.63; C 6.07 3.07 1.86; C 5.41 5.93 2.00; C 3.32 8.09 0.65; C 1.25 2.70 2.63"}}], "denser_layers": "The search stopped once further copies bound over 3.5 eV more weakly than a lone one on PET-MAD. The last rows may lie past any real saturation.", "unevenness": "In rev-vdW-DF2 these counts lie above patches of a thinner and a denser layer: 13 (2.53 eV a cell). Either the copies gather into islands, or the denser layer rebuilds the face, or the cell or the search missed a lower arrangement.", "lower_structures": ["In rev-vdW-DF2, with 13 in the cell, a start in which two copies came within bonding distance ended 5.24 eV a cell lower, so that layer is at best metastable."], "whether_the_methods_agree_on_further_copies": {"margin_eV": 0.05, "on_each_member's_sign": {"agree": 7, "disagree": 1}, "on_each_pair's_order": {"agree": 22, "disagree": 0, "too_close_to_tell": 6}}, "doubts": ["Some of these results are doubtful; see the notes after them."], "notes_on_the_results": {"doubts": ["With 14 in the cell, the vibrating copy is bonded to a light atom of the slab, which is held still. By the reduced mass that can put the bond's stretch a quarter or more too low.", "With 13, 14 in the cell, atoms of the slab move by up to 1.7 Å, which the listed structures don't show. So those energies include a lifting of atoms or a rebuilding of the face, which wasn't searched for itself. They can lie several eV a cell above the lowest, so no further copy's energy is listed between such a row and the next."]}, "run_times": ["a search for a fragment's layers with the learned potential PET-MAD (164 atoms): 6,923 s on 16 vCPUs (Intel Xeon).", "anneals by molecular dynamics, and relaxations with a learned potential, and not DFT, 10 runs (112 to 164 atoms): 62 to 144 s each on one shared H100.", "relaxations with a learned potential, and not DFT, 10 runs (112 to 164 atoms): 1 to 2 s each on one shared H100.", "rev-vdW-DF2 relaxation of a slab in our DFT code, 40 runs (108 to 164 atoms): 56 to 857 s each on 16 vCPUs (AMD EPYC, Intel Xeon).", "rev-vdW-DF2 single point on a slab in our DFT code, with a search for lower electronic states, 12 runs (108 to 164 atoms): 31 to 2,366 s each on 16 vCPUs (AMD EPYC, Intel Xeon).", "r²SCAN+rVV10 single point on a slab in our DFT code, with a search for lower electronic states, 11 runs (108 to 164 atoms): 185 to 717 s each on 16 vCPUs (AMD EPYC, Intel Xeon).", "optB88-vdW single point on a slab in our DFT code, with a search for lower electronic states, 11 runs (108 to 164 atoms): 72 to 299 s each on 16 vCPUs (AMD EPYC, Intel Xeon).", "RPBE single point on a slab in our DFT code, with a search for lower electronic states, 11 runs (108 to 164 atoms): 61 to 122 s each on 16 vCPUs (AMD EPYC, Intel Xeon).", "rev-vdW-DF2 force constants of an adsorbate by finite differences in our DFT code, 10 runs (112 to 164 atoms): 452 to 1,705 s each on 16 vCPUs (AMD EPYC, Intel Xeon)."]}